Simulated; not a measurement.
{"material": "amorphous Sr₀.₇Si₀.₃O₁.₃ on 4H-SiC", "family": "amorphous insulators on GaN and silicon carbide", "design": {"channel": "4H-SiC", "host": "Sr", "guest": "Si", "share": 0.3, "nitrogen": 0}, "what": "one periodic stack of amorphous Sr₀.₇Si₀.₃O₁.₃ and 4H-SiC(0001), with two interfaces", "formula": "Sr30C120H24O68Si133", "method": "Quenched from the melt with the learned potential PET-MAD, and partly relaxed in r²SCAN with the channel's inner planes held. The barriers use this stack's line-up, HSE06 edges for the channel, and dielectric-dependent PBE0 edges for the vibrating glass. The channel is two mirrored halves, whose backs are capped with hydrogen and face each other across a gap.", "check_against_measurements": {"summary": "Barriers for holes were compared with 18 photoemission values from three groups, mostly of simple oxides on GaN. A change of insulator within one group's values was 0.63 eV off, against 1.03 eV for predicting no change, but among the metal oxides alone it was hardly better than predicting no change. Barriers for electrons failed the same check (1.6 eV off, no better than no change), and oxynitrides, the interface's own dipole and the other properties are unchecked.", "properties": {"barrier for holes": {"bar": "missed, with an error in a change of 0.63 eV, where 0.5 was allowed and predicting no change gives 1.03", "least_change_taken_as_resolved": "0.65 eV"}}, "failed": {"barrier for electrons": "an error in a change of 1.63 eV, against a bar of 0.50 and 1.60 for predicting no change"}}, "known_limit": "Against 12 measured cases on GaN and SiC, ten of this method's conduction edges were within about 0.8 eV, as often high as low. MgO's was about 3 eV too low, and that of an oxide of Al and Ti 1.5 eV too high. So a change in the barrier for electrons between insulators was no better than predicting none.", "caveats": ["By our own rule, a cell is partly crystallised if its cations' strongest Bragg peak is over half a perfect crystal's. Glassy ones have 0.15 to 0.4 of it, and some lie between.", "The hybrid's gaps of these glasses can miss those of real films by about 2 eV either way. Silica's is 9.9 eV against a measured 8.9 (Afanas'ev and Stesmans, 2000), and MgO's barriers on GaN are 2.3 eV for holes and 0.1 for electrons, against a measured 1.2 and 2.8 (Supardan and colleagues, 2019)."], "quench_ps": 13.8, "partly_crystallised": false, "strongest_bragg_peak_of_the_cations": 0.237, "barriers_ev": {"electrons": 1.9, "holes": 0.728}, "r2scan_gap_at_one_k_point_ev": 1.191, "largest_force_left_ev_angstrom": 0.267, "structure_from_learned_potential": {"lattice_angstrom": [[9.228, 5.328, 0.0], [-9.228, 5.328, 0.0], [0.0, 0.0, 49.061]], "sites_fractional": [["Si", 0.9996, 0.5008, 0.5584], ["Si", 0.1644, 0.8316, 0.558], ["Si", 0.0, 0.0008, 0.5571], ["Si", 0.167, 0.3309, 0.5587], ["Si", 0.3288, 0.6654, 0.5577], ["Si", 0.3331, 0.1698, 0.5577], ["Si", 0.5002, 0.5002, 0.5605], ["Si", 0.6652, 0.8352, 0.5609], ["Si", 0.5, 0.9992, 0.5512], ["Si", 0.6612, 0.3253, 0.5601], ["Si", 0.8313, 0.6685, 0.5612], ["Si", 0.8375, 0.168, 0.5598], ["C", 0.1646, 0.6669, 0.5447], ["C", 0.3319, 0.0004, 0.5461], ["C", 0.1668, 0.1673, 0.5444], ["C", 0.3322, 0.4998, 0.5466], ["C", 0.497, 0.8301, 0.5456], ["C", 0.4999, 0.3334, 0.546], ["C", 0.6656, 0.6683, 0.547], ["C", 0.8324, 0.9996, 0.5461], ["C", 0.6686, 0.1648, 0.5452], ["C", 0.8301, 0.4978, 0.5475], ["C", 0.9996, 0.8328, 0.5462], ["C", 0.0023, 0.3353, 0.5463], ["Si", 0.1657, 0.6661, 0.5067], ["Si", 0.3324, 0.0002, 0.5065], ["Si", 0.1666, 0.1674, 0.5066], ["Si", 0.333, 0.4996, 0.5076], ["Si", 0.5, 0.832, 0.5066], ["Si", 0.5004, 0.3343, 0.5076], ["Si", 0.6669, 0.667, 0.5083], ["Si", 0.833, 0.9996, 0.5076], ["Si", 0.6679, 0.1671, 0.5066], ["Si", 0.8322, 0.4998, 0.5082], ["Si", 0.9991, 0.8324, 0.5074], ["Si", 0.0006, 0.3336, 0.5075], ["C", 0.1667, 0.5, 0.4945], ["C", 0.3333, 0.8333, 0.4945], ["C", 0.1667, 1.0, 0.4945], ["C", 0.3333, 0.3333, 0.4945], ["C", 0.5, 0.6667, 0.4945], ["C", 0.5, 0.1667, 0.4945], ["C", 0.6667, 0.5, 0.4945], ["C", 0.8333, 0.8333, 0.4945], ["C", 0.6667, 1.0, 0.4945], ["C", 0.8333, 0.3333, 0.4945], ["C", 0.0, 0.6667, 0.4945], ["C", 0.0, 0.1667, 0.4945], ["Si", 0.1667, 0.5, 0.4559], ["Si", 0.3333, 0.8333, 0.4559], ["Si", 0.1667, 1.0, 0.4559], ["Si", 0.3333, 0.3333, 0.4559], ["Si", 0.5, 0.6667, 0.4559], ["Si", 0.5, 0.1667, 0.4559], ["Si", 0.6667, 0.5, 0.4559], ["Si", 0.8333, 0.8333, 0.4559], ["Si", 0.6667, 1.0, 0.4559], ["Si", 0.8333, 0.3333, 0.4559], ["Si", 0.0, 0.6667, 0.4559], ["Si", 0.0, 0.1667, 0.4559], ["C", 0.1667, 0.6667, 0.4431], ["C", 0.3333, 0.0, 0.4431], ["C", 0.1667, 0.1667, 0.4431], ["C", 0.3333, 0.5, 0.4431], ["C", 0.5, 0.8333, 0.4431], ["C", 0.5, 0.3333, 0.4431], ["C", 0.6667, 0.6667, 0.4431], ["C", 0.8333, 0.0, 0.4431], ["C", 0.6667, 0.1667, 0.4431], ["C", 0.8333, 0.5, 0.4431], ["C", 0.0, 0.8333, 0.4431], ["C", 0.0, 0.3333, 0.4431], ["Si", 0.1667, 0.6667, 0.4046], ["Si", 0.3333, 0.0, 0.4046], ["Si", 0.1667, 0.1667, 0.4046], ["Si", 0.3333, 0.5, 0.4046], ["Si", 0.5, 0.8333, 0.4046], ["Si", 0.5, 0.3333, 0.4046], ["Si", 0.6667, 0.6667, 0.4046], ["Si", 0.8333, 0.0, 0.4046], ["Si", 0.6667, 0.1667, 0.4046], ["Si", 0.8333, 0.5, 0.4046], ["Si", 0.0, 0.8333, 0.4046], ["Si", 0.0, 0.3333, 0.4046], ["C", 1.0, 0.5, 0.3919], ["C", 0.1667, 0.8333, 0.3919], ["C", 0.0, 0.0, 0.3919], ["C", 0.1667, 0.3333, 0.3919], ["C", 0.3333, 0.6667, 0.3919], ["C", 0.3333, 0.1667, 0.3919], ["C", 0.5, 0.5, 0.3919], ["C", 0.6667, 0.8333, 0.3919], ["C", 0.5, 1.0, 0.3919], ["C", 0.6667, 0.3333, 0.3919], ["C", 0.8333, 0.6667, 0.3919], ["C", 0.8333, 0.1667, 0.3919], ["Si", 1.0, 0.5, 0.3533], ["Si", 0.1667, 0.8333, 0.3533], ["Si", 0.0, 0.0, 0.3533], ["Si", 0.1667, 0.3333, 0.3533], ["Si", 0.3333, 0.6667, 0.3533], ["Si", 0.3333, 0.1667, 0.3533], ["Si", 0.5, 0.5, 0.3533], ["Si", 0.6667, 0.8333, 0.3533], ["Si", 0.5, 1.0, 0.3533], ["Si", 0.6667, 0.3333, 0.3533], ["Si", 0.8333, 0.6667, 0.3533], ["Si", 0.8333, 0.1667, 0.3533], ["C", 0.1667, 0.6667, 0.3404], ["C", 0.3333, 0.0, 0.3404], ["C", 0.1667, 0.1667, 0.3404], ["C", 0.3333, 0.5, 0.3404], ["C", 0.5, 0.8333, 0.3404], ["C", 0.5, 0.3333, 0.3404], ["C", 0.6667, 0.6667, 0.3404], ["C", 0.8333, 0.0, 0.3404], ["C", 0.6667, 0.1667, 0.3404], ["C", 0.8333, 0.5, 0.3404], ["C", 0.0, 0.8333, 0.3404], ["C", 0.0, 0.3333, 0.3404], ["H", 0.1667, 0.6667, 0.3186], ["H", 0.3333, 0.0, 0.3186], ["H", 0.1667, 0.1667, 0.3186], ["H", 0.3333, 0.5, 0.3186], ["H", 0.5, 0.8333, 0.3186], ["H", 0.5, 0.3333, 0.3186], ["H", 0.6667, 0.6667, 0.3186], ["H", 0.8333, 0.0, 0.3186], ["H", 0.6667, 0.1667, 0.3186], ["H", 0.8333, 0.5, 0.3186], ["H", 0.0, 0.8333, 0.3186], ["H", 0.0, 0.3333, 0.3186], ["Si", 0.9974, 0.5046, 0.9974], ["Si", 0.1654, 0.8341, 0.0074], ["Si", 0.9999, 0.0058, 0.0003], ["Si", 0.1654, 0.3354, 0.0018], ["Si", 0.3322, 0.67, 0.9978], ["Si", 0.3296, 0.1696, 0.9998], ["Si", 0.4959, 0.5017, 0.0015], ["Si", 0.6645, 0.8376, 0.0016], ["Si", 0.5008, 0.0034, 0.9984], ["Si", 0.667, 0.3392, 0.9977], ["Si", 0.8245, 0.6656, 0.0001], ["Si", 0.8326, 0.1679, 0.9968], ["C", 0.1656, 0.6676, 0.0127], ["C", 0.3323, 0.0035, 0.0123], ["C", 0.1651, 0.1677, 0.014], ["C", 0.3309, 0.5036, 0.013], ["C", 0.4972, 0.8359, 0.0124], ["C", 0.4971, 0.3338, 0.012], ["C", 0.6635, 0.6687, 0.0141], ["C", 0.8335, 0.0027, 0.0125], ["C", 0.6668, 0.1704, 0.0114], ["C", 0.8325, 0.5044, 0.0121], ["C", 0.9962, 0.8342, 0.0113], ["C", 0.9978, 0.3369, 0.0116], ["Si", 0.1666, 0.6658, 0.0517], ["Si", 0.3344, 0.0015, 0.0518], ["Si", 0.1664, 0.1672, 0.0519], ["Si", 0.3331, 0.5011, 0.0514], ["Si", 0.4996, 0.8338, 0.051], ["Si", 0.4997, 0.3332, 0.051], ["Si", 0.6659, 0.6665, 0.052], ["Si", 0.8335, 0.0014, 0.0512], ["Si", 0.6674, 0.1676, 0.0502], ["Si", 0.8328, 0.4999, 0.0508], ["Si", 0.9984, 0.8332, 0.0518], ["Si", 0.9985, 0.3337, 0.0505], ["C", 0.1667, 0.5, 0.064], ["C", 0.3333, 0.8333, 0.064], ["C", 0.1667, 1.0, 0.064], ["C", 0.3333, 0.3333, 0.064], ["C", 0.5, 0.6667, 0.064], ["C", 0.5, 0.1667, 0.064], ["C", 0.6667, 0.5, 0.064], ["C", 0.8333, 0.8333, 0.064], ["C", 0.6667, 1.0, 0.064], ["C", 0.8333, 0.3333, 0.064], ["C", 0.0, 0.6667, 0.064], ["C", 0.0, 0.1667, 0.064], ["Si", 0.1667, 0.5, 0.1026], ["Si", 0.3333, 0.8333, 0.1026], ["Si", 0.1667, 1.0, 0.1026], ["Si", 0.3333, 0.3333, 0.1026], ["Si", 0.5, 0.6667, 0.1026], ["Si", 0.5, 0.1667, 0.1026], ["Si", 0.6667, 0.5, 0.1026], ["Si", 0.8333, 0.8333, 0.1026], ["Si", 0.6667, 1.0, 0.1026], ["Si", 0.8333, 0.3333, 0.1026], ["Si", 0.0, 0.6667, 0.1026], ["Si", 0.0, 0.1667, 0.1026], ["C", 0.1667, 0.6667, 0.1155], ["C", 0.3333, 0.0, 0.1155], ["C", 0.1667, 0.1667, 0.1155], ["C", 0.3333, 0.5, 0.1155], ["C", 0.5, 0.8333, 0.1155], ["C", 0.5, 0.3333, 0.1155], ["C", 0.6667, 0.6667, 0.1155], ["C", 0.8333, 0.0, 0.1155], ["C", 0.6667, 0.1667, 0.1155], ["C", 0.8333, 0.5, 0.1155], ["C", 0.0, 0.8333, 0.1155], ["C", 0.0, 0.3333, 0.1155], ["Si", 0.1667, 0.6667, 0.154], ["Si", 0.3333, 0.0, 0.154], ["Si", 0.1667, 0.1667, 0.154], ["Si", 0.3333, 0.5, 0.154], ["Si", 0.5, 0.8333, 0.154], ["Si", 0.5, 0.3333, 0.154], ["Si", 0.6667, 0.6667, 0.154], ["Si", 0.8333, 0.0, 0.154], ["Si", 0.6667, 0.1667, 0.154], ["Si", 0.8333, 0.5, 0.154], ["Si", 0.0, 0.8333, 0.154], ["Si", 0.0, 0.3333, 0.154], ["C", 1.0, 0.5, 0.1667], ["C", 0.1667, 0.8333, 0.1667], ["C", 0.0, 0.0, 0.1667], ["C", 0.1667, 0.3333, 0.1667], ["C", 0.3333, 0.6667, 0.1667], ["C", 0.3333, 0.1667, 0.1667], ["C", 0.5, 0.5, 0.1667], ["C", 0.6667, 0.8333, 0.1667], ["C", 0.5, 1.0, 0.1667], ["C", 0.6667, 0.3333, 0.1667], ["C", 0.8333, 0.6667, 0.1667], ["C", 0.8333, 0.1667, 0.1667], ["Si", 1.0, 0.5, 0.2053], ["Si", 0.1667, 0.8333, 0.2053], ["Si", 0.0, 0.0, 0.2053], ["Si", 0.1667, 0.3333, 0.2053], ["Si", 0.3333, 0.6667, 0.2053], ["Si", 0.3333, 0.1667, 0.2053], ["Si", 0.5, 0.5, 0.2053], ["Si", 0.6667, 0.8333, 0.2053], ["Si", 0.5, 1.0, 0.2053], ["Si", 0.6667, 0.3333, 0.2053], ["Si", 0.8333, 0.6667, 0.2053], ["Si", 0.8333, 0.1667, 0.2053], ["C", 0.1667, 0.6667, 0.2181], ["C", 0.3333, 0.0, 0.2181], ["C", 0.1667, 0.1667, 0.2181], ["C", 0.3333, 0.5, 0.2181], ["C", 0.5, 0.8333, 0.2181], ["C", 0.5, 0.3333, 0.2181], ["C", 0.6667, 0.6667, 0.2181], ["C", 0.8333, 0.0, 0.2181], ["C", 0.6667, 0.1667, 0.2181], ["C", 0.8333, 0.5, 0.2181], ["C", 0.0, 0.8333, 0.2181], ["C", 0.0, 0.3333, 0.2181], ["H", 0.1667, 0.6667, 0.2399], ["H", 0.3333, 0.0, 0.2399], ["H", 0.1667, 0.1667, 0.2399], ["H", 0.3333, 0.5, 0.2399], ["H", 0.5, 0.8333, 0.2399], ["H", 0.5, 0.3333, 0.2399], ["H", 0.6667, 0.6667, 0.2399], ["H", 0.8333, 0.0, 0.2399], ["H", 0.6667, 0.1667, 0.2399], ["H", 0.8333, 0.5, 0.2399], ["H", 0.0, 0.8333, 0.2399], ["H", 0.0, 0.3333, 0.2399], ["Sr", 0.8503, 0.278, 0.804], ["Sr", 0.1493, 0.4654, 0.9327], ["O", 0.716, 0.5018, 0.8885], ["O", 0.1587, 0.1262, 0.6357], ["Sr", 0.8311, 0.9294, 0.8435], ["Sr", 0.1324, 0.2825, 0.7477], ["O", 0.2116, 0.1742, 0.7129], ["O", 0.95, 0.8721, 0.8792], ["Sr", 0.6747, 0.479, 0.6218], ["Sr", 0.1048, 0.5193, 0.6925], ["O", 0.5049, 0.7906, 0.8392], ["O", 0.8243, 0.2297, 0.7559], ["Sr", 0.6151, 0.0533, 0.6163], ["O", 0.906, 0.2751, 0.7047], ["Si", 0.5106, 0.8494, 0.8084], ["O", 0.8582, 0.3444, 0.8532], ["O", 0.6724, 0.0016, 0.8085], ["Si", 0.4026, 0.124, 0.8773], ["Si", 0.1651, 0.1728, 0.9539], ["O", 0.8748, 0.7929, 0.8092], ["O", 0.47, 0.0039, 0.657], ["O", 0.6532, 0.0379, 0.7168], ["O", 0.9848, 0.8779, 0.6734], ["Si", 0.1668, 0.1574, 0.6045], ["O", 0.0039, 0.6481, 0.7158], ["O", 0.3867, 0.6861, 0.906], ["Sr", 0.216, 0.9331, 0.6514], ["O", 0.6011, 0.4671, 0.8403], ["O", 0.1762, 0.6767, 0.637], ["O", 0.6634, 0.8229, 0.9679], ["O", 0.9006, 0.0526, 0.7317], ["Sr", 0.9589, 0.3327, 0.6324], ["O", 0.1052, 0.4207, 0.8823], ["Sr", 0.871, 0.9839, 0.919], ["O", 0.1904, 0.4019, 0.6607], ["O", 0.6265, 0.4139, 0.7071], ["Sr", 0.805, 0.466, 0.742], ["O", 0.1074, 0.4115, 0.7916], ["O", 0.6519, 0.8515, 0.593], ["O", 0.1689, 0.3066, 0.5927], ["Sr", 0.667, 0.1882, 0.9362], ["O", 0.6079, 0.6554, 0.6553], ["Si", 0.9285, 0.3187, 0.8809], ["O", 0.6395, 0.6814, 0.9242], ["Sr", 0.049, 0.8981, 0.7252], ["O", 0.4874, 0.0023, 0.966], ["Sr", 0.1724, 0.2417, 0.8723], ["Sr", 0.2323, 0.9662, 0.8153], ["Si", 0.0932, 0.8559, 0.8817], ["O", 0.0896, 0.8154, 0.7761], ["O", 0.8346, 0.1551, 0.9644], ["O", 0.5078, 0.5243, 0.968], ["Sr", 0.6219, 0.0406, 0.8617], ["O", 0.873, 0.55, 0.7921], ["O", 0.174, 0.3177, 0.9685], ["Si", 0.5699, 0.4567, 0.8725], ["O", 0.5118, 0.7363, 0.7856], ["O", 0.1377, 0.1869, 0.9228], ["Sr", 0.0318, 0.1368, 0.6787], ["O", 0.8364, 0.6807, 0.5938], ["O", 0.6576, 0.8633, 0.8887], ["O", 0.4404, 0.0991, 0.847], ["O", 0.1731, 0.8192, 0.5918], ["O", 0.1181, 0.7788, 0.8549], ["Sr", 0.753, 0.8959, 0.7688], ["Sr", 0.8309, 0.8715, 0.6287], ["O", 0.7975, 0.6759, 0.9663], ["Sr", 0.8146, 0.6193, 0.6815], ["O", 0.0275, 0.5254, 0.5922], ["O", 0.3191, 0.6663, 0.9654], ["O", 0.3085, 0.1571, 0.5909], ["Sr", 0.5908, 0.8825, 0.6781], ["O", 0.8232, 0.7164, 0.7571], ["Si", 0.8167, 0.1473, 0.7273], ["O", 0.5026, 0.5636, 0.8794], ["Si", 0.9172, 0.7183, 0.7839], ["O", 0.0056, 0.5233, 0.965], ["Si", 0.6442, 0.6708, 0.9565], ["O", 0.8102, 0.4202, 0.6532], ["O", 0.2254, 0.0308, 0.881], ["Sr", 0.6513, 0.2259, 0.6837], ["O", 0.0263, 0.1726, 0.823], ["Sr", 0.4865, 0.5119, 0.8049], ["O", 0.8444, 0.1811, 0.5919], ["O", 0.2704, 0.4251, 0.8339], ["Si", 0.1673, 0.674, 0.6051], ["Si", 0.1638, 0.3185, 0.8099], ["O", 0.7868, 0.0561, 0.6498], ["O", 0.311, 0.6719, 0.5914], ["Sr", 0.3969, 0.413, 0.7002], ["Sr", 0.3327, 0.8492, 0.9311], ["O", 0.878, 0.354, 0.9098], ["O", 0.3663, 0.8572, 0.8013], ["O", 0.4913, 0.4919, 0.5929], ["O", 0.0223, 0.0237, 0.9666], ["Sr", 0.8608, 0.5782, 0.8443], ["O", 0.4349, 0.2921, 0.8813], ["O", 0.6736, 0.3603, 0.9654], ["O", 0.3048, 0.1638, 0.9661], ["O", 0.0203, 0.0191, 0.5905], ["Sr", 0.2651, 0.6328, 0.8569], ["Sr", 0.38, 0.5544, 0.63], ["Sr", 0.2324, 0.6597, 0.7659], ["O", 0.4808, 0.0725, 0.8994], ["O", 0.6435, 0.2921, 0.592], ["O", 0.2654, 0.5229, 0.7279], ["Sr", 0.8656, 0.5616, 0.9279], ["Si", 0.5424, 0.7027, 0.8989], ["O", 0.887, 0.1462, 0.8803], ["O", 0.0978, 0.7747, 0.9094], ["O", 0.2634, 0.2804, 0.79]]}, "structure_after_r2scan": {"lattice_angstrom": [[9.228, 5.328, 0.0], [-9.228, 5.328, 0.0], [0.0, 0.0, 49.061]], "sites_fractional": [["Si", 0.9992, 0.4992, 0.5585], ["Si", 0.1639, 0.83, 0.558], ["Si", 0.0001, 0.9994, 0.5573], ["Si", 0.1667, 0.3291, 0.559], ["Si", 0.3281, 0.6643, 0.5579], ["Si", 0.3336, 0.169, 0.5575], ["Si", 0.5001, 0.4993, 0.5605], ["Si", 0.6661, 0.8346, 0.5612], ["Si", 0.5004, 0.999, 0.5505], ["Si", 0.6598, 0.3232, 0.5598], ["Si", 0.8305, 0.6658, 0.5613], ["Si", 0.8381, 0.1673, 0.5599], ["C", 0.1644, 0.6658, 0.5447], ["C", 0.3319, 0.9992, 0.546], ["C", 0.1666, 0.1659, 0.5445], ["C", 0.332, 0.499, 0.5469], ["C", 0.4972, 0.8297, 0.5459], ["C", 0.4995, 0.3329, 0.5458], ["C", 0.6656, 0.6675, 0.5471], ["C", 0.8328, 0.9988, 0.5463], ["C", 0.669, 0.1638, 0.545], ["C", 0.8298, 0.496, 0.5475], ["C", 0.9991, 0.8315, 0.5463], ["C", 0.0027, 0.3344, 0.5464], ["Si", 0.1654, 0.6658, 0.5069], ["Si", 0.3324, 1.0, 0.5064], ["Si", 0.1667, 0.1674, 0.5068], ["Si", 0.3327, 0.4993, 0.5079], ["Si", 0.5, 0.8319, 0.5066], ["Si", 0.5003, 0.3343, 0.5076], ["Si", 0.667, 0.667, 0.5085], ["Si", 0.8332, 0.9993, 0.5078], ["Si", 0.668, 0.1668, 0.5065], ["Si", 0.8321, 0.4994, 0.5083], ["Si", 0.9988, 0.832, 0.5076], ["Si", 0.0009, 0.3334, 0.5077], ["C", 0.1667, 0.5, 0.4945], ["C", 0.3333, 0.8333, 0.4945], ["C", 0.1667, 1.0, 0.4945], ["C", 0.3333, 0.3333, 0.4945], ["C", 0.5, 0.6667, 0.4945], ["C", 0.5, 0.1667, 0.4945], ["C", 0.6667, 0.5, 0.4945], ["C", 0.8333, 0.8333, 0.4945], ["C", 0.6667, 1.0, 0.4945], ["C", 0.8333, 0.3333, 0.4945], ["C", 0.0, 0.6667, 0.4945], ["C", 0.0, 0.1667, 0.4945], ["Si", 0.1667, 0.5, 0.4559], ["Si", 0.3333, 0.8333, 0.4559], ["Si", 0.1667, 1.0, 0.4559], ["Si", 0.3333, 0.3333, 0.4559], ["Si", 0.5, 0.6667, 0.4559], ["Si", 0.5, 0.1667, 0.4559], ["Si", 0.6667, 0.5, 0.4559], ["Si", 0.8333, 0.8333, 0.4559], ["Si", 0.6667, 1.0, 0.4559], ["Si", 0.8333, 0.3333, 0.4559], ["Si", 0.0, 0.6667, 0.4559], ["Si", 0.0, 0.1667, 0.4559], ["C", 0.1667, 0.6667, 0.4431], ["C", 0.3333, 0.0, 0.4431], ["C", 0.1667, 0.1667, 0.4431], ["C", 0.3333, 0.5, 0.4431], ["C", 0.5, 0.8333, 0.4431], ["C", 0.5, 0.3333, 0.4431], ["C", 0.6667, 0.6667, 0.4431], ["C", 0.8333, 0.0, 0.4431], ["C", 0.6667, 0.1667, 0.4431], ["C", 0.8333, 0.5, 0.4431], ["C", 0.0, 0.8333, 0.4431], ["C", 0.0, 0.3333, 0.4431], ["Si", 0.1667, 0.6667, 0.4046], ["Si", 0.3333, 0.0, 0.4046], ["Si", 0.1667, 0.1667, 0.4046], ["Si", 0.3333, 0.5, 0.4046], ["Si", 0.5, 0.8333, 0.4046], ["Si", 0.5, 0.3333, 0.4046], ["Si", 0.6667, 0.6667, 0.4046], ["Si", 0.8333, 0.0, 0.4046], ["Si", 0.6667, 0.1667, 0.4046], ["Si", 0.8333, 0.5, 0.4046], ["Si", 0.0, 0.8333, 0.4046], ["Si", 0.0, 0.3333, 0.4046], ["C", 1.0, 0.5, 0.3919], ["C", 0.1667, 0.8333, 0.3919], ["C", 0.0, 0.0, 0.3919], ["C", 0.1667, 0.3333, 0.3919], ["C", 0.3333, 0.6667, 0.3919], ["C", 0.3333, 0.1667, 0.3919], ["C", 0.5, 0.5, 0.3919], ["C", 0.6667, 0.8333, 0.3919], ["C", 0.5, 1.0, 0.3919], ["C", 0.6667, 0.3333, 0.3919], ["C", 0.8333, 0.6667, 0.3919], ["C", 0.8333, 0.1667, 0.3919], ["Si", 1.0, 0.5, 0.3533], ["Si", 0.1667, 0.8333, 0.3533], ["Si", 0.0, 0.0, 0.3533], ["Si", 0.1667, 0.3333, 0.3533], ["Si", 0.3333, 0.6667, 0.3533], ["Si", 0.3333, 0.1667, 0.3533], ["Si", 0.5, 0.5, 0.3533], ["Si", 0.6667, 0.8333, 0.3533], ["Si", 0.5, 1.0, 0.3533], ["Si", 0.6667, 0.3333, 0.3533], ["Si", 0.8333, 0.6667, 0.3533], ["Si", 0.8333, 0.1667, 0.3533], ["C", 0.1667, 0.6667, 0.3404], ["C", 0.3333, 0.0, 0.3404], ["C", 0.1667, 0.1667, 0.3404], ["C", 0.3333, 0.5, 0.3404], ["C", 0.5, 0.8333, 0.3404], ["C", 0.5, 0.3333, 0.3404], ["C", 0.6667, 0.6667, 0.3404], ["C", 0.8333, 0.0, 0.3404], ["C", 0.6667, 0.1667, 0.3404], ["C", 0.8333, 0.5, 0.3404], ["C", 0.0, 0.8333, 0.3404], ["C", 0.0, 0.3333, 0.3404], ["H", 0.1667, 0.6667, 0.3186], ["H", 0.3333, 0.0, 0.3186], ["H", 0.1667, 0.1667, 0.3186], ["H", 0.3333, 0.5, 0.3186], ["H", 0.5, 0.8333, 0.3186], ["H", 0.5, 0.3333, 0.3186], ["H", 0.6667, 0.6667, 0.3186], ["H", 0.8333, 0.0, 0.3186], ["H", 0.6667, 0.1667, 0.3186], ["H", 0.8333, 0.5, 0.3186], ["H", 0.0, 0.8333, 0.3186], ["H", 0.0, 0.3333, 0.3186], ["Si", 0.9991, 0.5018, 0.9977], ["Si", 0.1674, 0.8331, 0.0069], ["Si", 0.0014, 0.0045, 0.0005], ["Si", 0.1665, 0.3337, 0.0016], ["Si", 0.3336, 0.6686, 0.9979], ["Si", 0.3319, 0.1688, 0.0002], ["Si", 0.4976, 0.5002, 0.0014], ["Si", 0.6659, 0.8355, 0.0011], ["Si", 0.5036, 0.0032, 0.9982], ["Si", 0.6689, 0.3378, 0.9976], ["Si", 0.8276, 0.6643, 0.0007], ["Si", 0.8344, 0.1668, 0.9973], ["C", 0.1668, 0.6666, 0.0127], ["C", 0.3342, 0.0023, 0.0123], ["C", 0.1665, 0.1669, 0.0142], ["C", 0.3323, 0.5019, 0.0128], ["C", 0.4994, 0.835, 0.0122], ["C", 0.4993, 0.3333, 0.0122], ["C", 0.6651, 0.6675, 0.0141], ["C", 0.8342, 0.0004, 0.0125], ["C", 0.6684, 0.1697, 0.0117], ["C", 0.8343, 0.5027, 0.0123], ["C", 0.9983, 0.8336, 0.0118], ["C", 0.9998, 0.3353, 0.0119], ["Si", 0.1667, 0.6658, 0.0516], ["Si", 0.3345, 0.0009, 0.0517], ["Si", 0.1665, 0.1671, 0.0518], ["Si", 0.3333, 0.5008, 0.0512], ["Si", 0.5001, 0.8337, 0.0507], ["Si", 0.4999, 0.3331, 0.0509], ["Si", 0.6659, 0.6662, 0.0518], ["Si", 0.8334, 0.0009, 0.051], ["Si", 0.6677, 0.1674, 0.0501], ["Si", 0.8331, 0.4995, 0.0507], ["Si", 0.9989, 0.8329, 0.0519], ["Si", 0.9989, 0.3334, 0.0505], ["C", 0.1667, 0.5, 0.064], ["C", 0.3333, 0.8333, 0.064], ["C", 0.1667, 1.0, 0.064], ["C", 0.3333, 0.3333, 0.064], ["C", 0.5, 0.6667, 0.064], ["C", 0.5, 0.1667, 0.064], ["C", 0.6667, 0.5, 0.064], ["C", 0.8333, 0.8333, 0.064], ["C", 0.6667, 1.0, 0.064], ["C", 0.8333, 0.3333, 0.064], ["C", 0.0, 0.6667, 0.064], ["C", 0.0, 0.1667, 0.064], ["Si", 0.1667, 0.5, 0.1026], ["Si", 0.3333, 0.8333, 0.1026], ["Si", 0.1667, 1.0, 0.1026], ["Si", 0.3333, 0.3333, 0.1026], ["Si", 0.5, 0.6667, 0.1026], ["Si", 0.5, 0.1667, 0.1026], ["Si", 0.6667, 0.5, 0.1026], ["Si", 0.8333, 0.8333, 0.1026], ["Si", 0.6667, 1.0, 0.1026], ["Si", 0.8333, 0.3333, 0.1026], ["Si", 0.0, 0.6667, 0.1026], ["Si", 0.0, 0.1667, 0.1026], ["C", 0.1667, 0.6667, 0.1155], ["C", 0.3333, 0.0, 0.1155], ["C", 0.1667, 0.1667, 0.1155], ["C", 0.3333, 0.5, 0.1155], ["C", 0.5, 0.8333, 0.1155], ["C", 0.5, 0.3333, 0.1155], ["C", 0.6667, 0.6667, 0.1155], ["C", 0.8333, 0.0, 0.1155], ["C", 0.6667, 0.1667, 0.1155], ["C", 0.8333, 0.5, 0.1155], ["C", 0.0, 0.8333, 0.1155], ["C", 0.0, 0.3333, 0.1155], ["Si", 0.1667, 0.6667, 0.154], ["Si", 0.3333, 0.0, 0.154], ["Si", 0.1667, 0.1667, 0.154], ["Si", 0.3333, 0.5, 0.154], ["Si", 0.5, 0.8333, 0.154], ["Si", 0.5, 0.3333, 0.154], ["Si", 0.6667, 0.6667, 0.154], ["Si", 0.8333, 0.0, 0.154], ["Si", 0.6667, 0.1667, 0.154], ["Si", 0.8333, 0.5, 0.154], ["Si", 0.0, 0.8333, 0.154], ["Si", 0.0, 0.3333, 0.154], ["C", 1.0, 0.5, 0.1667], ["C", 0.1667, 0.8333, 0.1667], ["C", 0.0, 0.0, 0.1667], ["C", 0.1667, 0.3333, 0.1667], ["C", 0.3333, 0.6667, 0.1667], ["C", 0.3333, 0.1667, 0.1667], ["C", 0.5, 0.5, 0.1667], ["C", 0.6667, 0.8333, 0.1667], ["C", 0.5, 1.0, 0.1667], ["C", 0.6667, 0.3333, 0.1667], ["C", 0.8333, 0.6667, 0.1667], ["C", 0.8333, 0.1667, 0.1667], ["Si", 1.0, 0.5, 0.2053], ["Si", 0.1667, 0.8333, 0.2053], ["Si", 0.0, 0.0, 0.2053], ["Si", 0.1667, 0.3333, 0.2053], ["Si", 0.3333, 0.6667, 0.2053], ["Si", 0.3333, 0.1667, 0.2053], ["Si", 0.5, 0.5, 0.2053], ["Si", 0.6667, 0.8333, 0.2053], ["Si", 0.5, 1.0, 0.2053], ["Si", 0.6667, 0.3333, 0.2053], ["Si", 0.8333, 0.6667, 0.2053], ["Si", 0.8333, 0.1667, 0.2053], ["C", 0.1667, 0.6667, 0.2181], ["C", 0.3333, 0.0, 0.2181], ["C", 0.1667, 0.1667, 0.2181], ["C", 0.3333, 0.5, 0.2181], ["C", 0.5, 0.8333, 0.2181], ["C", 0.5, 0.3333, 0.2181], ["C", 0.6667, 0.6667, 0.2181], ["C", 0.8333, 0.0, 0.2181], ["C", 0.6667, 0.1667, 0.2181], ["C", 0.8333, 0.5, 0.2181], ["C", 0.0, 0.8333, 0.2181], ["C", 0.0, 0.3333, 0.2181], ["H", 0.1667, 0.6667, 0.2399], ["H", 0.3333, 0.0, 0.2399], ["H", 0.1667, 0.1667, 0.2399], ["H", 0.3333, 0.5, 0.2399], ["H", 0.5, 0.8333, 0.2399], ["H", 0.5, 0.3333, 0.2399], ["H", 0.6667, 0.6667, 0.2399], ["H", 0.8333, 0.0, 0.2399], ["H", 0.6667, 0.1667, 0.2399], ["H", 0.8333, 0.5, 0.2399], ["H", 0.0, 0.8333, 0.2399], ["H", 0.0, 0.3333, 0.2399], ["Sr", 0.87, 0.2473, 0.8013], ["Sr", 0.1564, 0.464, 0.9317], ["O", 0.7384, 0.4928, 0.8886], ["O", 0.1641, 0.1211, 0.6358], ["Sr", 0.849, 0.8941, 0.8419], ["Sr", 0.1915, 0.2548, 0.7488], ["O", 0.2366, 0.1473, 0.7085], ["O", 0.9752, 0.8616, 0.8804], ["Sr", 0.6678, 0.4671, 0.6218], ["Sr", 0.1225, 0.5, 0.6962], ["O", 0.5494, 0.7477, 0.836], ["O", 0.8159, 0.2363, 0.7532], ["Sr", 0.6263, 0.0578, 0.6185], ["O", 0.9156, 0.2545, 0.703], ["Si", 0.5253, 0.8122, 0.8076], ["O", 0.8679, 0.3148, 0.8522], ["O", 0.6778, 0.9698, 0.8043], ["Si", 0.4278, 0.1085, 0.8761], ["Si", 0.1694, 0.1696, 0.9543], ["O", 0.9431, 0.7802, 0.8133], ["O", 0.4796, 0.9908, 0.66], ["O", 0.6877, 0.0024, 0.7196], ["O", 0.9863, 0.8637, 0.6738], ["Si", 0.1687, 0.1533, 0.6046], ["O", 0.0065, 0.6278, 0.7142], ["O", 0.4076, 0.6758, 0.9049], ["Sr", 0.2266, 0.9341, 0.6547], ["O", 0.6315, 0.4606, 0.8402], ["O", 0.1726, 0.6744, 0.6372], ["O", 0.6654, 0.8171, 0.9674], ["O", 0.942, 0.0761, 0.7391], ["Sr", 0.9665, 0.3249, 0.6331], ["O", 0.1214, 0.4094, 0.8809], ["Sr", 0.8865, 0.966, 0.9175], ["O", 0.2032, 0.3976, 0.6612], ["O", 0.6387, 0.41, 0.7064], ["Sr", 0.809, 0.4632, 0.7431], ["O", 0.1249, 0.3637, 0.7901], ["O", 0.6524, 0.8497, 0.5934], ["O", 0.1685, 0.3024, 0.5931], ["Sr", 0.6837, 0.1919, 0.9356], ["O", 0.6091, 0.6405, 0.6551], ["Si", 0.9447, 0.3062, 0.8807], ["O", 0.6562, 0.6727, 0.9241], ["Sr", 0.0729, 0.876, 0.7257], ["O", 0.495, 0.0055, 0.9658], ["Sr", 0.1895, 0.2254, 0.8734], ["Sr", 0.2458, 0.9418, 0.8163], ["Si", 0.1164, 0.8423, 0.8835], ["O", 0.1264, 0.8041, 0.7732], ["O", 0.8387, 0.1548, 0.9651], ["O", 0.5123, 0.5224, 0.9679], ["Sr", 0.6512, 0.0285, 0.8596], ["O", 0.9214, 0.5414, 0.7909], ["O", 0.1747, 0.314, 0.9682], ["Si", 0.5929, 0.4432, 0.8722], ["O", 0.5093, 0.704, 0.7821], ["O", 0.1475, 0.179, 0.9229], ["Sr", 0.0422, 0.1242, 0.6792], ["O", 0.8336, 0.6725, 0.5939], ["O", 0.6775, 0.8439, 0.8863], ["O", 0.462, 0.0792, 0.8458], ["O", 0.1719, 0.8175, 0.5918], ["O", 0.1415, 0.7569, 0.8583], ["Sr", 0.7314, 0.8621, 0.7588], ["Sr", 0.8365, 0.8599, 0.6283], ["O", 0.8047, 0.6743, 0.9669], ["Sr", 0.8315, 0.6006, 0.6794], ["O", 0.0271, 0.5229, 0.5923], ["O", 0.3221, 0.6644, 0.9655], ["O", 0.31, 0.1552, 0.5907], ["Sr", 0.6072, 0.8698, 0.6778], ["O", 0.8501, 0.7128, 0.761], ["Si", 0.8423, 0.1467, 0.7291], ["O", 0.517, 0.5418, 0.8798], ["Si", 0.9593, 0.7103, 0.7848], ["O", 0.0086, 0.5154, 0.9653], ["Si", 0.6518, 0.6663, 0.9564], ["O", 0.7932, 0.384, 0.6515], ["O", 0.2517, 0.016, 0.8816], ["Sr", 0.66, 0.2113, 0.6865], ["O", 0.046, 0.1431, 0.826], ["Sr", 0.5014, 0.4958, 0.807], ["O", 0.8454, 0.1817, 0.592], ["O", 0.2853, 0.4024, 0.834], ["Si", 0.1653, 0.6724, 0.6052], ["Si", 0.1819, 0.2821, 0.8112], ["O", 0.7977, 0.046, 0.6496], ["O", 0.3096, 0.6707, 0.5917], ["Sr", 0.4112, 0.403, 0.6955], ["Sr", 0.3598, 0.8455, 0.9303], ["O", 0.8995, 0.356, 0.9089], ["O", 0.3672, 0.8015, 0.8091], ["O", 0.4921, 0.4905, 0.5929], ["O", 0.0259, 0.0207, 0.9668], ["Sr", 0.8905, 0.5568, 0.8443], ["O", 0.4604, 0.2764, 0.88], ["O", 0.6773, 0.3574, 0.9654], ["O", 0.3093, 0.1635, 0.9666], ["O", 0.0211, 0.0164, 0.5908], ["Sr", 0.2946, 0.6211, 0.8554], ["Sr", 0.3833, 0.5556, 0.6295], ["Sr", 0.2349, 0.6178, 0.7696], ["O", 0.5111, 0.0602, 0.8978], ["O", 0.6368, 0.2839, 0.5915], ["O", 0.2843, 0.4935, 0.7289], ["Sr", 0.8793, 0.5621, 0.9284], ["Si", 0.5607, 0.6871, 0.8977], ["O", 0.9016, 0.1342, 0.8828], ["O", 0.1185, 0.7691, 0.9124], ["O", 0.2879, 0.24, 0.794]]}, "definitions": "The barrier for holes is the channel's valence edge less the insulator's, and that for electrons is the insulator's conduction edge less the channel's. By our own rule, the glass's valence edge passes over one filled level for every 20 anions, which in oxides usually puts it 0.2 to 0.7 eV under the highest, and with nitrogen can put it further. Its conduction edge passes over up to as many empty levels that are spread over fewer than ten atoms.", "run_times": ["r²SCAN and HSE06 on the channel's crystal (8 atoms): 8 s on 16 vCPUs (Intel Xeon).", "melt, quench and vibrations of the glass with PET-MAD, 6 runs (106 atoms): 1,825 to 1,887 s each on 4 vCPUs (AMD EPYC).", "r²SCAN relaxation of the glass in the DFT code, 6 runs (106 atoms): 138 to 912 s each on 16 vCPUs (AMD EPYC, Intel Xeon).", "levels of the glass in the DFT code, once with HSE06 and twice with dielectric-dependent PBE0, 6 runs (106 atoms): 237 to 476 s each on 16 vCPUs (AMD EPYC, Intel Xeon).", "melt and quench of the insulator on the channel with PET-MAD, 10 runs (279 atoms): 825 to 1,529 s each on 16 vCPUs (AMD EPYC, Intel Xeon).", "r²SCAN relaxation of the stack in the DFT code, 10 runs (375 atoms): 237 to 574 s each on 16 vCPUs (Intel Xeon)."]}